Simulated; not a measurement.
{"formula": "Dy2Fe2Si2C", "space_group": "C2/m", "property": "Raman spectrum", "method": {"name": "harmonic modes at Γ, from force constants by displacements in r²SCAN", "program": "Our DFT code, with our own scripts for the modes and their symmetries", "known_error": "In our tests on 8 metals, half of 23 measured Raman lines were met within 2.1%, but three were 13 to 15% off."}, "notes": ["Only a few kinds of bond are examined in naming a mode's motion, so it may also stretch others.", "The lines' areas aren't calculated.", "The magnetic order has less symmetry than the atoms, and the modes are averaged over its domains, so any splitting that it causes is left out.", "Scattering by magnons is left out.", "The k-points can move a metal's low modes far: in our tests a denser mesh raised one by half in one metal, and made a large imaginary one real in another.", "Our tests of these vibrations against measurement had no crystal with a partly filled 4f shell in the core.", "The remaining notes are on the crystal's structure and ground state.", "Dy is calculated as trivalent, with its 4f electrons held in the core, so their moment and levels are left out. Its PAW file is pslibrary's, regenerated with an added f projector that was set by agreement with VASP.", "r²SCAN can give a metal moments that are too large, or that the real one lacks, and can choose the wrong order."], "caution": "Some of these results are doubtful; see the notes after them.", "structure": {"cell": {"a": 10.674, "b": 3.93, "c": 6.788, "beta": 130.13}, "sites": [["Dy", "4i", 0.4415, 0, 0.7076], ["Fe", "4i", 0.2011, 0, 0.098], ["Si", "4i", 0.1589, 0, 0.7132], ["C", "2a", 0, 0, 0]], "relaxed_in": "r²SCAN", "starting_structure": "a calculated one from the Materials Project"}, "values": {"lines_allowed_by_symmetry": 9, "strongest_line_cm-1": null, "strongest_line_percent_of_area": null, "strongest_line_efficiency_1e-9_per_cm_per_sr": null, "total_efficiency_1e-9_per_cm_per_sr": null, "lines": [{"frequency_cm-1": 105, "symmetry": "Ag", "kinetic_energy_and_motion": "Dy 95%"}, {"frequency_cm-1": 119, "symmetry": "Bg", "kinetic_energy_and_motion": "Dy 100%"}, {"frequency_cm-1": 138, "symmetry": "Ag", "kinetic_energy_and_motion": "Dy 96%"}, {"frequency_cm-1": 196, "symmetry": "Bg", "kinetic_energy_and_motion": "Fe 74%, Si 26%; turns Fe₂C groups"}, {"frequency_cm-1": 205, "symmetry": "Ag", "kinetic_energy_and_motion": "Fe 84%, Si 16%; turns Fe₂C groups"}, {"frequency_cm-1": 255, "symmetry": "Ag", "kinetic_energy_and_motion": "Si 76%, Fe 16%"}, {"frequency_cm-1": 318, "symmetry": "Ag", "kinetic_energy_and_motion": "Si 78%, Fe 21%; stretches Fe–Si"}, {"frequency_cm-1": 359, "symmetry": "Ag", "kinetic_energy_and_motion": "Fe 77%, Si 23%; stretches Fe–C symmetrically"}, {"frequency_cm-1": 410, "symmetry": "Bg", "kinetic_energy_and_motion": "Si 74%, Fe 26%; stretches Fe–Si"}], "optical_modes_by_where_symmetry_allows_them": {"Raman": "6Ag + 3Bg", "infrared": "3Au + 6Bu"}}, "ground_state": {"method": "r²SCAN", "program": "our DFT code", "energy_above_hull_meV_per_atom": 0, "magnetic_order_without_4f_moments": "antiferromagnetic"}, "notes_on_the_results": {"notes": ["In r²SCAN the crystal has no gap, so any laser would be in resonance.", "A separate calculation of its harmonic spectrum, by frozen waves, found no imaginary mode at its own wavevectors.", "The remaining notes are on the crystal's structure and ground state.", "In its magnetic order, a distortion shifts atoms by up to 0.02 Å, which is averaged out in the structure that is given."]}, "run_times": {"this_property": ["Our DFT code, r²SCAN finite-difference Γ-point phonons with their ground state (14 atoms, 486 k-points, spin-polarised): 1.8 h on 16 vCPUs (Intel Xeon)."]}}